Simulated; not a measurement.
{"formula": "Mn5FeCo4", "space_group": "P4/mmm", "property": "magnetocrystalline anisotropy and orbital moments", "method": {"name": "r²SCAN with spin–orbit coupling, in the projected form, by second variation, summed by tetrahedra", "program": "dft", "known_error": "On 20 ferromagnetic metals in our tests, given their measured structures and orders, it had the measured easy direction for 16 and the anisotropy constant within a factor of two for 10, but another order can reverse its sign. r²SCAN has no unique form for spins that can tilt. On 60 random magnets with small cells, in the DFT code but with smearing, older PAW data and coarser k-meshes, the spin–orbit part in its multicollinear form, which we trust less, differed from the projected form's by a median of 21%, and had the other sign for 6. In the projected form, second variation came within 10% of self-consistent runs for 56 of the 58 of those that had both."}, "notes": ["These values belong to the calculated collinear order, which may well not be the real one, and another order would have others.", "The anisotropy is for 0 K, and includes the dipolar energy. We haven't tested the orbital moments against measurements.", "The remaining notes are on the crystal's structure and ground state.", "r²SCAN puts the magnetic metals Cr, Fe and Co too low in energy beside many of their compounds, so one that has been made can seem unstable, most of all where that element is among its competing phases.", "r²SCAN can give a metal moments that are too large, or that the real one lacks, and can choose the wrong order.", "r²SCAN's large moments on Mn made several metals' volumes over 5% too large in our tests."], "caution": "The crystal's structure or ground state is in some doubt; see the notes after the results.", "structure": {"cell": {"a": 2.89, "c": 14.207}, "sites": [["Mn", "1a", 0, 0, 0], ["Mn", "2g", 0, 0, 0.1969], ["Mn", "2g", 0, 0, 0.3939], ["Fe", "1d", 0.5, 0.5, 0.5], ["Co", "2h", 0.5, 0.5, 0.0978], ["Co", "2h", 0.5, 0.5, 0.2995]], "relaxed_in": "r²SCAN", "starting_structure": "a calculated one from the Alexandria database"}, "values": {"anisotropy_constant_MJ_per_m3": -0.16, "anisotropy_energy_meV_per_magnetic_atom": -0.012, "easy_plane_at_right_angles_to": "c", "direction_is_clear_of_the_k_point_error": true, "field_that_turns_it_out_of_the_plane_T": 0.23, "spin_magnetisation_T": 1.78, "orbital_moments_μB": {"spins along c": {"Mn1": 0.013, "Mn2": 0.012, "Mn3": 0.01, "Fe": 0.061, "Co1": 0.025, "Co2": 0.046}, "spins along a": {"Mn1": 0.013, "Mn2": 0.012, "Mn3": 0.01, "Fe": 0.056, "Co1": 0.026, "Co2": 0.046}}}, "ground_state": {"method": "r²SCAN", "program": "dft", "energy_above_hull_meV_per_atom": 166, "magnetic_order": "ferrimagnetic", "kind_of_order_is_decided_in_this_method": false}, "notes_on_the_results": {"notes": ["In the calculated order, spins are parallel out to 2.51 Å, and opposed in all of the Fe–Mn3 pairs at 2.54 Å and in none of the Co1–Co1 pairs at 2.78 Å. An element's sites are numbered as they come in the structure. The real crystal's pattern can be another.", "Spin–orbit coupling is added to the collinear state by second variation. In r²SCAN the spin moments within atomic spheres are Mn1 3.00, Mn2 3.23, Mn3 3.16, Fe −2.68, Co1 1.16, Co2 1.55 μB. The magnetic atoms are taken to be those of Mn1, Mn2, Mn3, Fe, Co1 and Co2.", "The spins lie in the plane at right angles to c. Along c they cost 0.0118 meV per magnetic atom more, so K = −0.160 MJ/m³, to within about 0.025 from the k-points and how they are summed.", "In meV per magnetic atom, the energy along a less that along c is made of +0.0077 from spin–orbit coupling in second variation with smearing, +0.0004 from removing the smearing and −0.0200 from the dipolar fields between the atoms (without a sample's shape). Half the change in each element's spin–orbit energy is Mn +0.0165, Fe −0.0033, Co −0.0050. That splits what two elements cause together equally between them, and would add up to the first part if second order were exact.", "Orbital moments are means over a site's atoms, projected on orthogonalised (Löwdin) atomic orbitals, in second variation, and positive where parallel to the atom's spin.", "As a magnet it has no easy axis, and so no magnetic hardness.", "The dipolar part is summed over the spin density of the run without spin–orbit coupling. It leaves out each atom's field on itself, taking an atom to be all the points that lie nearest to it. With touching spheres as the atoms, it would be −0.0192 meV per magnetic atom, in place of −0.0200.", "In its projected form, r²SCAN sees the spin density only along the direction that is being tested, so a tilt of the spins away from that direction has no exchange field.", "The finest k-mesh has 4,056 points. The directions' energies are summed on it by tetrahedra, which have no smearing but converge more slowly with the k-mesh. The density, the spin and orbital moments and the elements' shares have a Gaussian smearing of 0.1 eV. The PAW data and the cutoff, of 561 eV, are the defaults of the DFT code.", "The remaining notes are on the crystal's structure and ground state.", "The magnetic order is undecided, since the lowest states are too close to rank with confidence."]}, "run_times": {"this_property": ["r²SCAN single point (10 atoms, 507 k-points, spin-polarised): 30 s on 4 vCPUs (Intel Xeon).", "NumPy and SciPy, dipolar sum over the spin density: 5 s on 4 vCPUs (Intel Xeon).", "r²SCAN single point with force-theorem magnetic anisotropy, continued from the converged state (10 atoms, 507 k-points, 4,056-point k-mesh for the non-self-consistent bands, spin-polarised): 5.2 min on 4 vCPUs (Intel Xeon).", "Together these used 23 vCPU-minutes."]}}